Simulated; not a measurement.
{"formula": "PdPaI6", "space_group": "C2/m", "property": "band gap", "method": {"name": "HSE06, without phonons or spin–orbit coupling", "program": "dft", "known_error": "In our one test on a magnet of a 4d or 5d metal HSE06's gap was about 2 eV wider than the measured one, and in 44 magnetic insulators of 3d metals it missed by 0.7 eV on average."}, "notes": ["Whether the gap is direct is judged in the zone of the magnetic cell, which is twice as large as the crystal's primitive cell and folds its bands.", "Spin–orbit coupling, which is left out, splits the 5f bands of protactinium, and may change this gap markedly.", "The remaining notes are on the crystal's structure and ground state.", "Few compounds of Pa have been made, so a missing competing phase is likelier than usual.", "r²SCAN+rVV10 can choose the wrong magnetic order, or give one to a crystal that really has none."], "caution": "The crystal's structure or ground state is in some doubt; see the notes after the results.", "structure": {"cell": {"a": 7.4, "b": 12.458, "c": 7.88, "beta": 121.78}, "sites": [["Pd", "2a", 0, 0, 0], ["Pa", "2c", 0, 0, 0.5], ["I", "4i", 0.4626, 0, 0.7323], ["I", "8j", 0.0045, 0.1669, 0.2351]], "relaxed_in": "r²SCAN+rVV10", "starting_structure": "a calculated one from the Alexandria database"}, "values": {"band_gap_eV": 1.31, "gap_type": "indirect", "least_direct_gap_eV": 1.34, "band_gap_with_spin_orbit_eV": null, "sizes_of_the_largest_moments_within_atomic_spheres_μB": {"Pd": 0.55}}, "ground_state": {"method": "r²SCAN+rVV10", "program": "dft", "energy_above_hull_meV_per_atom": 37, "band_gap_eV": 0.44, "band_gap_with_spin_orbit_eV": 0.42, "magnetic_order": "antiferromagnetic"}, "notes_on_the_results": {"notes": ["HSE06 with spin–orbit coupling isn't set up here for magnets. The change that the coupling makes in r²SCAN+rVV10 would leave a gap of 1.30 eV, but what it does to this partly filled shell there needn't hold in HSE06.", "The remaining notes are on the crystal's structure and ground state.", "The crystal's relaxation moved far from the starting structure.", "The ground state's band edges weren't searched for again with spin–orbit coupling, so its gap with that may be too wide."]}, "run_times": {"this_property": ["HSE06 single point with band energies (16 atoms, 12 k-points, bands at 10 k-points, spin-polarised): 24 min on 16 vCPUs (Intel Xeon)."]}}